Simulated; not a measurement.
{"material": "amorphous SiO₂/largely crystalline HfO₂ with an oxide layer of 75% Ta and 25% Ca", "family": "dipole layers between amorphous silica and largely crystalline hafnia", "design": {"dopant": "Ca", "codopant": "Ta", "share": 75}, "added_cations_1e14_per_cm2": {"Ca": 1.81, "Ta": 5.44}, "method": "Learned potentials made this structure. NEP89 quenched the two films, and PET-MAD relaxed them, and then, with every mass set to 25 u, melted the middle of the stack at 5000 K, held it at 3200 K for 4.5 ps, cooled it to 1400 K in 9 ps and then to 100 K, and relaxed it. r²SCAN at 500 eV (PAW, Γ point, dipole correction) then relaxed it for up to 12 steps, towards 0.12 eV/Å. Atoms tagged 0 stayed where the potentials put them, and those tagged 2 moved as one body. The undoped stacks' and crystalline oxides' values were calculated beforehand in the DFT code, with the same PAW files. A threshold shift is the vacuum step of a blank, which is the same stack with a layer of HfO₂, less this stack's.", "check_against_measurements": "This method missed its check: for six elements, differences between mean shifts were 0.32 V off, where 0.25 was allowed and predicting no change gives 0.44. That supports a large change's direction, and not its size. The other quantities are unchecked. No measured shift was compared for Ca.", "limits": "There is no silicon channel, gate metal or fixed charge, and the layer was put at the interface by hand. The potentials have no explicit long-range electrostatics. PET-MAD's energies favour large dipoles more than r²SCAN's do, so it probably exaggerates differences between layers. The slab's free faces can set its gap. The melt's height is fixed by an assumed volume for each oxide, which the added thickness mostly repeats.", "note": "This is one small glass. Its step scatters from glass to glass by 0.6 to 1.2 V, depending on the layer, so only the mean of many is a prediction. A state's shares are as the DFT code divides it among the atoms, and another division would give other shares.", "zero_of_the_shifts": "The blank only adds HfO₂ to HfO₂, which should shift nothing, yet its vacuum step lies 0.26 ± 0.05 V from that of the stack with no layer, for an unknown cause. So the zero of these shifts is unsure by about that much, and those from the blank were mostly more negative than the measured ones.", "threshold_shift_of_all_cells_V": {"mean": -0.268, "standard_error": 0.07, "cells": 128, "mean_from_the_stack_with_no_layer": -0.003}, "r2SCAN": {"vacuum_step_hafnia_less_silica_eV": -2.011, "slab_gap_eV": 4.376, "highest_filled_state_shares": {"O": 0.96, "Si": 0.0, "Hf": 0.01, "Ca": 0.0, "Ta": 0.02}, "lowest_empty_state_shares": {"O": 0.35, "Si": 0.0, "Hf": 0.15, "Ca": 0.01, "Ta": 0.49}, "threshold_shift_V": 0.782, "largest_force_left_eV_per_angstrom": 2.846, "dopants": {"Ca": {"effective_coordination_number": 4.61, "oxygen_bond_angstrom": 2.371, "share_of_its_oxygens_on_Si": 0.2, "share_of_its_oxygens_on_Hf": 0.5}, "Ta": {"effective_coordination_number": 4.7, "oxygen_bond_angstrom": 1.919, "share_of_its_oxygens_on_Si": 0.21, "share_of_its_oxygens_on_Hf": 0.46}}, "Si_O_Si_bridges": 45, "oxygens_on_one_Si": 6, "O_O_bonds": 0}, "structure_from_the_learned_potentials": {"cell_angstrom": [10.5, 10.5, 30.0], "elements": "O Si O O Si Si O O O O O Si O Si O Si O O Si O O O O Si Si O Si O Si O Si O O O Si Si O O Si O O O Si O Si O Si Si Si O O O Si Si O O O Si O O O O O O O Si O O O O O O O O O Hf Hf O O O O O O O O Hf O O O O O O O Hf O O O O O O Hf Hf O O O O Hf O Hf Hf O O O Hf Hf O O O O Hf O O O Hf O Hf O O O Hf Hf Hf O Hf O Hf O Hf Hf Hf Hf O O Hf O O O O O O Ca Ta O O O O O O Ta O Ca O O Ta O Ta Ta O Ta", "tags": "1000001100100110001011011011110010101011100100010011000011100010000010102122111222221221122212122111122111111221111212211121222222222211112211111111111111111111111111111", "positions_angstrom": [[8.335, 9.441, 9.929], [5.124, 1.172, 6.52], [5.323, 3.706, 8.858], [8.865, 1.651, 6.222], [7.66, 2.62, 6.741], [10.136, 1.412, 7.192], [10.366, 9.39, 12.139], [3.742, 0.269, 10.764], [8.237, 4.099, 6.489], [4.528, 6.225, 8.864], [10.015, 7.092, 13.065], [8.641, 9.618, 8.349], [7.549, 8.554, 5.498], [3.373, 0.4, 12.356], [2.544, 3.95, 12.864], [0.167, 6.698, 8.884], [8.772, 8.165, 7.647], [3.753, 8.69, 9.324], [2.892, 9.964, 9.661], [9.89, 0.076, 8.071], [9.335, 3.599, 10.413], [4.618, 1.373, 12.759], [0.75, 8.021, 8.087], [8.409, 6.786, 13.028], [0.372, 7.818, 11.902], [2.434, 0.303, 8.383], [7.175, 8.891, 10.954], [7.719, 7.898, 12.073], [2.052, 4.131, 11.304], [3.284, 4.557, 10.322], [5.025, 7.752, 8.908], [9.002, 6.321, 5.679], [6.181, 1.944, 10.614], [10.246, 2.674, 8.221], [0.67, 0.072, 11.395], [6.013, 2.256, 9.054], [9.694, 3.265, 12.951], [3.163, 4.462, 7.46], [10.436, 2.548, 9.864], [0.67, 5.01, 11.586], [6.504, 10.148, 11.745], [3.552, 1.296, 6.139], [1.809, 5.321, 7.158], [3.493, 9.599, 13.292], [9.44, 5.14, 6.707], [1.423, 5.681, 8.711], [2.34, 0.419, 6.773], [9.657, 4.422, 11.766], [8.935, 7.883, 6.039], [7.305, 10.165, 7.625], [1.483, 9.63, 10.348], [8.42, 5.369, 12.143], [4.047, 4.688, 8.852], [1.264, 8.144, 6.538], [5.156, 1.198, 8.157], [0.493, 4.634, 6.438], [6.137, 8.05, 10.034], [6.073, 1.181, 12.039], [10.197, 1.111, 10.61], [9.471, 5.82, 8.185], [0.996, 1.225, 6.368], [10.416, 8.448, 5.634], [7.082, 1.872, 13.141], [2.024, 6.709, 6.292], [6.22, 2.295, 6.029], [6.49, 9.203, 6.577], [7.465, 2.416, 8.345], [5.609, 8.139, 7.432], [10.434, 7.231, 10.402], [2.268, 9.375, 6.251], [1.429, 2.908, 10.394], [5.518, 10.246, 5.842], [4.345, 4.978, 24.452], [8.212, 4.809, 20.143], [6.83, 10.227, 22.685], [8.304, 3.228, 24.071], [9.303, 6.64, 20.293], [5.482, 8.571, 20.757], [5.625, 4.708, 17.204], [1.58, 3.224, 22.686], [4.347, 8.476, 24.449], [6.827, 3.229, 22.689], [9.552, 3.236, 22.484], [4.348, 1.477, 24.449], [4.5, 7.026, 14.112], [5.715, 4.978, 22.979], [4.305, 10.23, 22.492], [6.352, 1.969, 17.055], [8.237, 1.532, 20.54], [1.58, 6.724, 22.688], [1.905, 1.472, 24.499], [9.6, 1.48, 24.438], [8.182, 8.376, 20.492], [0.466, 4.975, 22.971], [0.177, 8.421, 20.869], [7.159, 8.479, 24.5], [1.904, 4.972, 24.501], [0.229, 1.404, 20.782], [0.862, 3.281, 19.232], [2.934, 1.424, 20.564], [1.513, 1.37, 19.051], [0.469, 8.474, 22.969], [4.301, 6.73, 22.493], [5.842, 3.213, 19.205], [2.992, 4.841, 20.055], [2.562, 4.86, 16.882], [6.896, 1.414, 18.991], [10.29, 4.678, 17.326], [6.658, 8.5, 19.021], [0.47, 1.474, 22.968], [7.16, 1.477, 24.499], [5.489, 1.37, 20.834], [0.16, 6.88, 18.773], [9.277, 10.204, 20.363], [4.16, 3.125, 20.358], [1.905, 8.476, 24.499], [4.189, 0.914, 16.274], [6.829, 6.727, 22.689], [1.582, 10.225, 22.683], [1.487, 5.166, 18.499], [0.283, 10.154, 18.957], [2.691, 6.967, 18.646], [9.598, 4.98, 24.445], [9.594, 3.22, 20.32], [9.6, 8.476, 24.44], [8.306, 6.726, 24.073], [4.3, 3.233, 22.494], [9.552, 6.728, 22.484], [7.158, 4.977, 24.502], [3.05, 3.223, 24.078], [8.306, 10.226, 24.069], [5.717, 1.477, 22.978], [9.555, 10.228, 22.484], [3.052, 10.224, 24.075], [2.893, 8.508, 20.684], [6.497, 5.153, 19.073], [5.337, 10.379, 18.781], [3.922, 6.675, 20.385], [3.052, 6.724, 24.078], [5.718, 8.478, 22.977], [4.123, 10.239, 20.434], [8.793, 2.586, 18.304], [0.127, 5.072, 20.847], [1.417, 8.464, 19.284], [5.588, 8.596, 17.083], [2.814, 10.023, 18.548], [3.503, 2.556, 18.37], [3.997, 3.456, 15.293], [7.907, 10.14, 18.755], [7.865, 6.651, 14.493], [8.674, 6.05, 16.35], [9.97, 2.872, 16.767], [5.288, 6.783, 18.937], [7.795, 6.756, 18.498], [0.84, 1.708, 17.171], [1.925, 7.628, 12.347], [0.768, 3.511, 15.199], [3.074, 8.637, 15.914], [2.328, 4.344, 14.792], [1.779, 0.824, 12.358], [4.298, 6.528, 16.641], [5.406, 5.073, 20.846], [9.304, 1.496, 15.319], [4.113, 9.797, 17.044], [2.056, 6.205, 14.698], [8.464, 2.634, 14.185], [4.77, 2.94, 16.959], [8.368, 3.874, 15.553], [2.967, 7.869, 14.004]]}, "structure_after_r2SCAN": {"cell_angstrom": [10.5, 10.5, 30.0], "elements": "O Si O O Si Si O O O O O Si O Si O Si O O Si O O O O Si Si O Si O Si O Si O O O Si Si O O Si O O O Si O Si O Si Si Si O O O Si Si O O O Si O O O O O O O Si O O O O O O O O O Hf Hf O O O O O O O O Hf O O O O O O O Hf O O O O O O Hf Hf O O O O Hf O Hf Hf O O O Hf Hf O O O O Hf O O O Hf O Hf O O O Hf Hf Hf O Hf O Hf O Hf Hf Hf Hf O O Hf O O O O O O Ca Ta O O O O O O Ta O Ca O O Ta O Ta Ta O Ta", "tags": "1000001100100110001011011011110010101011100100010011000011100010000010102122111222221221122212122111122111111221111212211121222222222211112211111111111111111111111111111", "positions_angstrom": [[8.361, 9.427, 9.93], [5.124, 1.172, 6.52], [5.323, 3.706, 8.858], [8.865, 1.651, 6.222], [7.66, 2.62, 6.741], [10.136, 1.412, 7.192], [10.442, 9.338, 12.176], [3.737, 0.412, 10.641], [8.237, 4.099, 6.489], [4.528, 6.225, 8.864], [10.022, 7.051, 13.11], [8.641, 9.618, 8.349], [7.549, 8.554, 5.498], [3.402, 0.431, 12.238], [2.88, 3.695, 12.572], [0.167, 6.698, 8.884], [8.772, 8.165, 7.647], [3.753, 8.69, 9.324], [2.908, 9.977, 9.639], [9.89, 0.076, 8.071], [9.39, 3.564, 10.376], [4.665, 1.296, 12.762], [0.75, 8.021, 8.087], [8.408, 6.711, 12.893], [0.379, 7.759, 11.885], [2.434, 0.303, 8.383], [7.18, 8.898, 10.93], [7.758, 7.91, 12.05], [2.101, 4.011, 11.198], [3.257, 4.587, 10.248], [5.025, 7.752, 8.908], [9.002, 6.321, 5.679], [6.178, 1.959, 10.62], [10.246, 2.674, 8.221], [0.703, 0.044, 11.407], [6.013, 2.256, 9.054], [9.655, 3.183, 12.9], [3.163, 4.462, 7.46], [10.452, 2.488, 9.834], [0.76, 4.856, 11.669], [6.528, 10.151, 11.712], [3.552, 1.296, 6.139], [1.809, 5.321, 7.158], [3.512, 9.488, 12.941], [9.44, 5.14, 6.707], [1.423, 5.681, 8.711], [2.34, 0.419, 6.773], [9.703, 4.314, 11.755], [8.935, 7.883, 6.039], [7.305, 10.165, 7.625], [1.532, 9.604, 10.374], [8.503, 5.358, 11.985], [4.047, 4.688, 8.852], [1.264, 8.144, 6.538], [5.156, 1.198, 8.157], [0.493, 4.634, 6.438], [6.14, 8.055, 10.028], [6.144, 1.195, 12.057], [10.22, 1.062, 10.611], [9.471, 5.82, 8.185], [0.996, 1.225, 6.368], [10.416, 8.448, 5.634], [7.168, 1.809, 13.156], [2.024, 6.709, 6.292], [6.22, 2.295, 6.029], [6.49, 9.203, 6.577], [7.465, 2.416, 8.345], [5.609, 8.139, 7.432], [10.394, 7.184, 10.415], [2.268, 9.375, 6.251], [1.478, 2.829, 10.269], [5.518, 10.246, 5.842], [5.167, 4.641, 23.64], [8.979, 4.501, 19.397], [7.652, 9.89, 21.872], [9.127, 2.89, 23.259], [10.068, 6.327, 19.469], [6.336, 8.265, 19.944], [6.263, 4.393, 16.436], [2.402, 2.887, 21.873], [5.169, 8.139, 23.636], [7.649, 2.891, 21.877], [10.374, 2.899, 21.672], [5.17, 1.14, 23.637], [4.906, 6.854, 12.954], [6.537, 4.641, 22.167], [5.127, 9.892, 21.68], [7.186, 1.743, 16.108], [9.009, 1.162, 19.822], [2.402, 6.387, 21.876], [2.727, 1.135, 23.687], [10.422, 1.142, 23.625], [9.007, 8.066, 19.695], [1.288, 4.637, 22.158], [1.002, 8.119, 20.09], [7.981, 8.141, 23.688], [2.726, 4.635, 23.688], [1.027, 1.085, 19.99], [1.49, 2.846, 18.293], [3.744, 1.084, 19.82], [2.346, 1.006, 18.275], [1.291, 8.136, 22.156], [5.123, 6.392, 21.681], [6.595, 2.842, 18.293], [3.767, 4.447, 19.396], [3.208, 4.376, 16.375], [7.747, 1.106, 18.238], [10.949, 4.493, 16.862], [7.492, 8.176, 18.221], [1.292, 1.136, 22.156], [7.982, 1.139, 23.687], [6.317, 1.06, 20.03], [0.923, 6.689, 17.994], [10.109, 9.87, 19.567], [4.971, 2.784, 19.566], [2.727, 8.138, 23.687], [4.98, 0.623, 15.537], [7.651, 6.39, 21.877], [2.404, 9.888, 21.87], [2.154, 4.893, 17.972], [1.109, 9.826, 18.17], [3.426, 6.56, 18.035], [10.42, 4.642, 23.633], [10.3, 2.867, 19.531], [10.422, 8.139, 23.628], [9.128, 6.388, 23.26], [5.122, 2.895, 21.682], [10.374, 6.391, 21.671], [7.98, 4.64, 23.69], [3.872, 2.886, 23.266], [9.128, 9.888, 23.257], [6.539, 1.139, 22.165], [10.378, 9.891, 21.671], [3.874, 9.886, 23.263], [3.752, 8.192, 19.925], [7.31, 4.825, 18.188], [6.164, 10.082, 17.982], [4.754, 6.31, 19.575], [3.874, 6.386, 23.266], [6.54, 8.14, 22.165], [4.957, 9.916, 19.651], [9.476, 2.298, 17.691], [0.97, 4.749, 19.951], [2.269, 8.16, 18.54], [6.525, 8.365, 16.252], [3.671, 9.702, 17.815], [4.254, 2.178, 17.642], [4.691, 3.241, 14.628], [8.73, 9.838, 17.96], [7.815, 6.457, 14.348], [9.754, 5.948, 15.56], [10.896, 2.604, 16.272], [6.119, 6.477, 18.114], [8.622, 6.442, 17.717], [1.74, 1.306, 16.374], [1.938, 7.457, 12.2], [1.26, 3.359, 14.702], [3.927, 8.239, 15.354], [2.931, 4.138, 14.451], [1.811, 0.843, 12.338], [5.769, 6.337, 15.301], [6.23, 4.704, 19.986], [9.777, 1.371, 15.149], [5.0, 9.505, 16.325], [2.653, 5.972, 14.363], [8.627, 2.448, 14.291], [5.48, 2.628, 16.228], [8.825, 3.893, 15.344], [3.377, 7.669, 13.49]]}, "run_times": ["melt and quench of 2 cells with the learned potential PET-MAD, 64 runs (169 atoms): 2,121 to 4,996 s each on 4 vCPUs (AMD EPYC, Intel Xeon).", "r²SCAN relaxation, 128 runs (169 atoms): 104 to 1,045 s each on 16 vCPUs (AMD EPYC, Intel Xeon).", "HSE06 single point, 4 runs (169 atoms): 406 to 755 s each on 16 vCPUs (AMD EPYC)."]}